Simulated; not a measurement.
{"formula": "Ag2GaBS4", "space_group": "I-4", "property": "point defect", "of": {"defect": "S on B's site"}, "method": {"name": "HSE06 supercell at one k-point, with the atoms held where r²SCAN left them after a search in PBEsol, and corrected for its size", "program": "VASP 6.6.1, with our DFT code for the band gap and the permittivities, and pydefect 0.10.1 for the correction", "known_error": "This sort of defect wasn't checked systematically, but donors' levels deeper than 0.1 eV were 0.3 eV from measured ones on average, and anion vacancies' 0.5 eV; it binds localised holes less deeply than our study in r²SCAN, by up to 2 eV in the widest gaps."}, "notes": ["Charges from +3 to −3 were calculated, in a supercell of 48 atoms whose images lie 10.1 Å apart. There, at one mean-value k-point, away from Γ, VASP relaxed 28 defect structures with PBEsol, and then, with r²SCAN, the best at each charge that the defect held. A relaxation stops, often at its first step in the second functional, once it is predicted to gain under 4 meV more in the first or 8 meV in the second, and that gain is counted. One that runs out of steps may have up to 50 meV left. The size correction (after Kumagai and Oba) uses a static permittivity of 9.0 to 9.5 by axis.", "Only the nearest neighbours are listed, so longer bonds may be left out.", "The remaining notes are on the crystal's structure and ground state.", "r²SCAN puts Cu's and Ag's filled d levels too high, so such a compound's gap is typically 0.6 to 1.1 eV too narrow, and can close."], "caution": "Some of these results are doubtful; see the notes after them.", "values": {"host_band_gap_eV": 2.82, "stable_charges": [1, 0, -1, -3], "further_charges_may_be_stable": true, "transition_levels": [{"charges": "+1/0", "above_valence_band_eV": 0.5, "below_conduction_band_eV": 2.32}, {"charges": "0/-1", "above_valence_band_eV": 1.03, "below_conduction_band_eV": 1.79}, {"charges": "-1/-3", "above_valence_band_eV": 2.06, "below_conduction_band_eV": 0.76}]}, "structure": {"cell": {"a": 5.611, "c": 9.543}, "sites": [["Ag", "2a", 0, 0, 0], ["Ag", "2c", 0, 0.5, 0.25], ["Ga", "2b", 0, 0, 0.5], ["B", "2d", 0, 0.5, 0.75], ["S", "8g", 0.1853, 0.2802, 0.637]], "relaxed_in": "r²SCAN", "starting_structure": "a calculated one from the Alexandria database"}, "ground_state": {"method": "r²SCAN", "program": "our DFT code", "energy_above_hull_meV_per_atom": 20, "magnetic_order": "none"}, "notes_on_the_results": {"notes": ["VASP then ran HSE06 on seven of the defect's structures and on the perfect cell, with the atoms held. Those are the states that were stable in r²SCAN or might become so, and the hybrid hasn't tested any other charge. The valence-band top is the perfect cell's highest level, moved by r²SCAN's step from its k-point to the true top, and the gap of 2.8 eV is HSE06's by our DFT code.", "As the Fermi level rises through the gap, the defect's charge goes from +1 to 0, then −1, then −3. (+1/0) lies 0.50 eV above the valence-band top and 2.32 eV below the conduction-band bottom. (0/−1) lies 1.03 eV above the valence-band top and 1.79 eV below the conduction-band bottom. (−1/−3) lies 2.06 eV above the valence-band top and 0.76 eV below the conduction-band bottom. It takes more than one electron at once, but there the charge −2 lies 0.01 eV higher, so near that a negative U isn't shown.", "Counting from the valence-band top, the study from r²SCAN's energies, in the same gap, has (+1/0) unsettled at 0.70 eV; (0/−1) at 1.00 eV; (−1/−2) at 1.91 eV; (−2/−3) at 2.12 eV. That study's energy at a charge of 0 isn't plain r²SCAN's, whose self-interaction tends to spread a carrier. The trapped hole's energy is taken from its orbital, as calculated in the same structure without that carrier.", "At a charge of +1, it has 4 S at 2.09 to 2.50 Å, where B had 4 S at 1.94 Å, and lies 0.3 Å off the site. At a charge of 0, with one unpaired electron and 61% of the atoms' spin on two S, it has 3 S at 2.07 to 2.48 Å, where B had 4 S at 1.94 Å (of which 1 S is now 3.21 Å away), and lies 1.2 Å off the site. At a charge of −1, it has 3 S at 2.07 to 2.51 Å, where B had 4 S at 1.94 Å (of which 1 S is now 3.15 Å away), and lies 1.0 Å off the site, and 2 S atoms have moved 0.7 to 0.9 Å away from the defect's site. At a charge of −3, it has 1 S at 2.09 Å and 1 Ga at 2.19 Å, where B had 4 S at 1.94 Å (of which 3 S are now 2.91 to 3.43 Å away), and lies 1.8 Å off the site, and one Ag atom has moved 1.6 Å off its site.", "With self-interaction taken out, the study in r²SCAN traps a hole 1.00 eV from the valence-band top, at a charge of 0. Methods can differ by half an eV or more on such a carrier, even on one structure.", "At a charge of −3 at least one starting structure didn't settle, or rearranged the whole cell, and is left out.", "HSE06 often makes so wide a gap too narrow, by a few tenths of an eV or, in the widest, by over 2 eV, so levels may lie further from one edge or both than is given, and one just inside the true gap may be missed."]}, "run_times": {"this_property": ["Our DFT code, r²SCAN single point (8 atoms, 4×4×4 k-mesh): 8 s on 4 vCPUs (AMD EPYC).", "Our DFT code, HSE06 single point with band energies (8 atoms, 4×4×4 k-mesh, bands at 1 k-point): 25 s on 16 vCPUs (AMD EPYC).", "Our DFT code, r²SCAN single point with band energies (8 atoms, 5×5×5 k-mesh, bands at 4 k-points): 7 s on 4 vCPUs (AMD EPYC).", "Our DFT code, r²SCAN DFPT Γ-point phonons, permittivity and Born charges with their ground state (8 atoms, 5×5×5 k-mesh, further k-points of its own for the field's response): 21 s on 16 vCPUs (AMD EPYC).", "pydefect, finite-size charge corrections, 41 runs: 2 to 3 s each on 4 vCPUs, summing to 89 s.", "Its runs, timed or not, include those on the perfect crystal, and the semilocal search for the defect's structures."]}}